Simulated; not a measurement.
{"formula": "Bi3(TeO6)(BO3)", "space_group": "P6_3", "property": "the gap and the moments in HISS, a hybrid with two range separations", "method": {"name": "a middle-range hybrid, starting from the crystal as relaxed in r²SCAN", "program": "dft", "run_in": "HISS", "in_general": "HISS has exact exchange only at middle range (Lucero et al., 2012). Spin–orbit coupling and zero-point motion are left out. Allowing for those, in our tests it usually beat HSE06 in main-group semiconductors above 1.5 eV (tetrahedral ones mostly within 0.3), copper and silver halides, and wide-gap ionic crystals, though there it stays too narrow. Narrower gaps were too wide, and transition-metal oxides' by up to 3 eV. The DFT code gives the levels and the moments, and our own scripts find the band edges among them.", "caveats": ["Spin–orbit coupling, which is left out, may narrow this gap. In our tests on 266 insulators with bismuth, pooled over methods from PBE and r²SCAN to hybrids and G₀W₀, it took 0.45 eV off the gap in the median, and up to 1.7.", "The authors of HISS fitted its three parameters partly to the band gaps of a small set of solids, and this crystal may have been among them."]}, "notes": ["The DFT code calculated the crystal as relaxed in r²SCAN, with no atom moved, in HISS, which has exact exchange only at middle range, on PBE: at most 36%, where two electrons are 0.8 Å apart, and none where they meet or are far apart."], "structure": {"cell": {"a": 8.798, "c": 5.87}, "sites": [["Bi", "6c", 0.0491, 0.3466, 0], ["B", "2a", 0, 0, 0.1851], ["Te", "2b", "1/3", "2/3", 0.5275], ["O", "6c", 0.079, 0.1799, 0.6798], ["O", "6c", 0.1249, 0.5842, 0.7161], ["O", "6c", 0.2141, 0.7538, 0.3395]], "relaxed_in": "r²SCAN", "starting_structure": "a measured one from the Crystallography Open Database"}, "values": {"band_gap_by_HISS_in_eV": 4.61, "excess_of_the_least_direct_gap_over_the_band_gap_by_HISS_in_eV": 0.11}, "notes_on_the_results": {"notes": ["Band gap (HISS): 4.61 eV, indirect, from a point near k = (0, 0, 0.16) to Γ. At their nearest, the two edges' k-points lie 0.17 Å⁻¹ apart. The least direct gap is 4.72 eV, at a point near k = (0, 0, 0.1). Spin–orbit coupling, which is left out, may narrow this gap. In our tests on 266 insulators with bismuth, pooled over methods from PBE and r²SCAN to hybrids and G₀W₀, it took 0.45 eV off the gap in the median, and up to 1.7. r²SCAN's own gap is 3.33 eV, and its least direct gap is 3.43 eV. Here k is in the reciprocal axes of the conventional cell."]}, "run_times": {"this_calculation": ["HISS single point with band energies (28 atoms, 36 k-points, bands at 6 k-points): 7.1 min on 16 vCPUs (AMD EPYC)."]}}